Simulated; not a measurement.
{"formula": "CaSi(PO4)2", "space_group": "C2/m", "property": "relaxed structure and formation energy", "method": {"name": "r²SCAN", "program": "dft", "known_error": "On oxides and halides in our tests, it missed measured formation enthalpies by 0.07 eV per atom and volumes by 1% on average. Its competing phases and elements may have used any of our builds. Put on one zero, their energies agreed within 0.13 meV per atom in nine of ten, but about one magnetic run in fifty ended in another state."}, "notes": ["A learned potential took the relaxation's first steps, and DFT finished it. No distortion of lower symmetry was looked for, except any that an order of spins or orbitals brings, so the crystal may be unstable against one.", "The hull is built from a list of measured and predicted phases of these elements, in the same method. Most of those were relaxed by a learned potential and then loosely by DFT, which in a few left the potential's cell as it was.", "A label such as O1 counts that element's sites, in the structure's order.", "Our list of phases has no other structure of this formula, so none was compared.", "The gap in r²SCAN is typically 20 to 30% too narrow, by our tests."], "values": {"formation_energy_eV_per_atom": -2.787, "energy_above_hull_meV_per_atom": 17, "cohesive_energy_eV_per_atom": 5.81, "band_gap_eV": 6.39, "gap_is_direct": false, "least_direct_gap_eV": 6.66, "density_g_per_cm3": 3.25, "volume_Å3_per_atom": 10.98, "magnetic_order": "none", "dimensions_of_bonding": 3, "is_polar": false, "nearest_neighbours_Å": {"P–O": 1.5, "Si–O": 1.72, "Ca–O": 2.41}, "neighbours": {"Ca": "10 O (2 at 2.41, 4 at 2.48 and 4 at 2.97 Å)", "Si": "6 O (2 at 1.72 and 4 at 1.80 Å) [SiO₆ octahedron, angles 86 to 94°]", "P": "4 O (1 at 1.50, 1 at 1.52 and 2 at 1.56 Å)", "O1": "1 P at 1.52 Å and 1 Si at 1.72 Å (P–O–Si 143°)", "O2": "1 P at 1.50 Å and 3 Ca (1 at 2.41 and 2 at 2.97 Å)", "O3": "1 P at 1.56 Å, 1 Si at 1.80 Å (P–O–Si 135°) and 1 Ca at 2.48 Å"}, "shortest_distances_of_other_pairs_Å": {"Ca–Si": 3.45}, "lowest_mixture_of_other_formulas": [{"formula": "Si5O(PO4)6", "space_group": "R-3", "share_of_atoms": 0.5, "formation_energy_eV_per_atom": -2.603, "structure_is_from": "the Materials Project"}, {"formula": "Ca2P2O7", "space_group": "P4_1", "share_of_atoms": 0.458, "formation_energy_eV_per_atom": -3.003}, {"formula": "SiO2", "space_group": "P3_221", "share_of_atoms": 0.042, "formation_energy_eV_per_atom": -3.021, "structure_is_from": "the Materials Project"}], "energy_above_that_mixture_meV_per_atom": 17}, "structure": {"cell": {"a": 7.652, "b": 4.995, "c": 6.903, "beta": 93.08}, "sites": [["Ca", "2a", 0, 0, 0], ["Si", "2c", 0, 0, 0.5], ["P", "4i", 0.3628, 0, 0.7119], ["O", "4i", 0.2223, 0, 0.5475], ["O", "4i", 0.3015, 0, 0.9148], ["O", "8j", 0.0217, 0.2465, 0.313]], "relaxed_in": "r²SCAN", "before_relaxation": {"source": "a calculated one from the Open Quantum Materials Database", "space_group": "C2/m", "cell": {"a": 7.63, "b": 5.003, "c": 6.841, "beta": 92.89}, "sites": [["Ca", "2a", 0, 0, 0], ["Si", "2c", 0, 0, 0.5], ["P", "4i", 0.3626, 0, 0.7148], ["O", "4i", 0.2239, 0, 0.5457], ["O", "4i", 0.2999, 0, 0.9206], ["O", "8j", 0.0205, 0.246, 0.3096]]}}, "notes_on_the_results": {"notes": ["Through its 10 O, Ca shares edges with 6 Ca, 2 Si and 4 P, and corners with 2 P. Through its 6 O, Si shares edges with 2 Ca, and corners with 6 P. Through its 4 O, P shares edges with 2 Ca, and corners with 1 Ca and 3 Si.", "The formation energy is relative to fcc Ca, diamond Si, black P (measured enthalpies usually start from red P or else from white P, which lies higher) and O₂ molecules.", "No moments survive from a start with parallel spins.", "The band gap is indirect, from the zone-boundary point k = (1, 0, 0) to Γ. The least direct gap lies at a point near k = (0, 0, 0.07). Here k is in the reciprocal axes of the conventional cell."]}, "run_times": {"relaxation_and_ground_state": ["The learned potential PET-MAD, first guess at the structure, which DFT may not use (12 atoms): 30 s on 4 vCPUs (AMD EPYC).", "r²SCAN single point, 2 runs (12 atoms): 12 s (75 k-points, spin-polarised) and 13 s (288 k-points) on 4 vCPUs (AMD EPYC).", "r²SCAN relaxation (12 atoms, 75 k-points, 5 steps): 12 s on 4 vCPUs (AMD EPYC).", "r²SCAN single point with band energies (12 atoms, 75 k-points, bands at 149 k-points): 8 s on 16 vCPUs (AMD EPYC).", "r²SCAN single point with band energies, 2 runs (12 atoms, 75 k-points): 8 s (bands at 11 k-points) and 9 s (bands at 21 k-points) on 4 vCPUs (AMD EPYC).", "Together these used 7.7 vCPU-minutes."]}}